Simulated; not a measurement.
{"title": "On YF₃(010), one Y atom takes 1 hfac in exchange for the surface's halide", "sort": "ligand exchange", "process": "A model of a step in thermal atomic layer etching. Materials and reagents are varied systematically, so this pair needn't be a known or workable etch.", "surface": "YF₃(010). The reacting atom is one of the top Y atoms, chosen for its low coordination. It starts with 8 F as neighbours, of which no F is terminal.", "notation": "Each energy is that of its equation's right side less the left, so it's negative where energy is released. What isn't in square brackets is a gas. hfac is hexafluoroacetylacetonate.", "series": [{"series": "On fluorides and fluorinated surfaces, a metal atom takes 1 hfac in exchange for the surface's halide", "what_changes": "the surface", "here": "YF₃(010)"}, {"series": "On YF₃(010), one Y atom takes 1 of an anionic ligand in exchange for the surface's halide", "what_changes": "the ligand", "here": "hfac"}, {"series": "On YF₃(010), one Y atom takes one hfac after another", "what_changes": "their number", "here": 1}], "method": {"slab": "The slab was cut from the crystal, at r²SCAN+rVV10's lattice, as a stoichiometric and nonpolar one whose ending the learned potential PET-MAD chose. Both its sides were relaxed in r²SCAN+rVV10 before its lowest atoms were held. For this record DFT relaxed all but the 36 held atoms of the slab's 144 (Y₃₆F₁₀₈), in a periodic cell of 13.02 by 13.46 Å at 71° (1.66 nm²) that is 30 Å high.", "dft": "Plane-wave PAW DFT in our DFT code, with a cutoff of 570 eV (around which the plane waves fade out), the Γ point alone, Gaussian smearing of 0.02 eV and a dipole correction. Each gas is one molecule in a box, at the same cutoff. Structures were converged on r²SCAN+rVV10's own forces, to 0.03 eV/Å unless a doubt says otherwise, by our optimiser, in which a learned potential only chooses the next point. Each energy is then a single point with a search for lower electronic states, magnetic ones included. The values in HSE06-D3(BJ), rev-vdW-DF2, RPBE and ωB97M-V are such single points on r²SCAN+rVV10's structures, and not those methods' own minima or saddles. RPBE has no dispersion term, so can put a state that dispersion binds, as it does a large adsorbed molecule, far too high.", "search": "Each changed surface was searched with the potential PET-MAD-S 1.6, learned from r²SCAN without spin, with D3(BJ) added, in 144 to 480 relaxations from random starts, short hot dynamics, ligands placed anew and hops of anions. Only forms in which every ligand is whole and bonded to the reacting atom, and no other metal atom has moved by over 1.6 Å, were counted. Those counts include a deeper search, from new starts and with more moves of anions, for the surface without its Y atom and 3 F. The vacancy was also searched without the limit on moves, which gained 0.1 eV at most. Molecules' shapes and spins were searched with the learned potential OrbMol-v2. DFT relaxed the lowest one or few of each, and its own lowest is given. A lower form may exist.", "crystal": "The bulk crystal is YF₃ in the space group Pnma, relaxed in r²SCAN+rVV10, with a 4×3×5 mesh of k-points."}, "known_errors": ["This sort missed our check against the temperatures at which chlorosilanes and TiCl₄ begin to etch fluoride powders, which tests only an order. Over 17 cases, the energy of an atom's whole removal from one flat face in r²SCAN+rVV10 put 28 of 38 like pairs (74%) in the measured order, where the mark was 75% and chance gives 50%. Those cases rest on seven slabs, and no other ligand or sort of surface was tested.", "A search with twice the effort and another seed led DFT to a form of one of the changed surfaces over 0.1 eV lower in 11 of 46 repeated cases (by up to 1.33 eV). Those repeats were made without any deeper search. On halides, slabs with 1.5 to 2.1 times the atoms changed 12 cases' energies by 0.076 eV on average (2.1% of their mean size), and by at most 0.22. VASP, on the same structures and where it found the same total moments, changed 26 cases' energies by 0.035 eV on average (1.3% of their mean size), and by at most 0.18. A finer k-mesh changed 24 cases' energies by 0.007 eV on average (0.2% of their mean size), and by at most 0.08.", "With two or more ligands on the atom, one search alone can miss a far lower form. ", "Molecules and crystals passed our check of the changes between like cases, against measured or tabulated enthalpies, which include the vibrations that these energies lack. r²SCAN+rVV10's mean errors, with their shares of the enthalpies' mean size, were 0.17 eV (5%) for 19 sublimations of halides, 0.10 eV (9%) for 13 gaseous dimers and adducts, 0.31 eV (33%) for 9 gas reactions that each exchange two to four F for Cl (half of it from InF₃ alone) and 0.33 eV (35%) for 4 reactions that form gaseous acetylacetonates. In the first two groups its values mostly lie above the enthalpies. On r²SCAN+rVV10's structures the four shares were 4, 8, 50 and 52% in HSE06-D3(BJ); 11, 10, 39 and 46% in rev-vdW-DF2; 43, 42, 41 and 53% in RPBE; 4, 5, 35 and 24% in ωB97M-V.", "Energies are electronic ones, extrapolated to no smearing, with no zero-point, thermal or entropy terms and no spin–orbit coupling. They hold for this slab and coverage, and the slab's size wasn't varied for this case.", "These are differences between minima. No barrier was calculated, nor any decomposition of the ligands, and each gas is the one written molecule, though some would condense or form larger ones."], "values": [{"quantity": "energy to take up the last ligand from its acid", "definition": "[the starting surface] + Hhfac → [the surface with 1 hfac on its Y atom and 1 F fewer] + HF", "eV": {"r²SCAN+rVV10": -0.3, "HSE06-D3(BJ)": -0.22, "rev-vdW-DF2": -0.08, "RPBE": 0.86, "ωB97M-V": -0.35}, "agreement": "The 4 methods with dispersion agree on the sign, and span 0.27 eV, or 90% of r²SCAN+rVV10's value. RPBE, without dispersion, has the opposite sign to r²SCAN+rVV10."}, {"quantity": "energy for the atom to leave with its ligands", "definition": "[the surface with 1 hfac on its Y atom and 1 F fewer] → [the surface without its Y atom and 3 F] + YF₂(hfac)", "eV": {"r²SCAN+rVV10": 6.05, "HSE06-D3(BJ)": 5.36, "rev-vdW-DF2": 4.95, "RPBE": 2.06, "ωB97M-V": 6.17}, "agreement": "The 4 methods with dispersion agree on the sign, and span 1.22 eV, or 20% of r²SCAN+rVV10's value. RPBE, without dispersion, has the same sign as r²SCAN+rVV10."}, {"quantity": "energy for the atom to leave as its plain halide", "definition": "[the starting surface] → [the surface without its Y atom and 3 F] + YF₃", "eV": {"r²SCAN+rVV10": 6.57, "HSE06-D3(BJ)": 5.97, "rev-vdW-DF2": 5.6, "RPBE": 3.51, "ωB97M-V": 6.66}, "agreement": "The 4 methods with dispersion agree on the sign, and span 1.06 eV, or 16% of r²SCAN+rVV10's value. RPBE, without dispersion, has the same sign as r²SCAN+rVV10."}, {"quantity": "energy of the whole removal from this site", "definition": "[the starting surface] + Hhfac → [the surface without its Y atom and 3 F] + YF₂(hfac) + HF", "eV": {"r²SCAN+rVV10": 5.75, "HSE06-D3(BJ)": 5.14, "rev-vdW-DF2": 4.87, "RPBE": 2.92, "ωB97M-V": 5.82}, "agreement": "The 4 methods with dispersion agree on the sign, and span 0.95 eV, or 17% of r²SCAN+rVV10's value. RPBE, without dispersion, has the same sign as r²SCAN+rVV10."}, {"quantity": "energy of the whole removal from the bulk crystal", "definition": "[one Y atom's share of the bulk crystal] + Hhfac → YF₂(hfac) + HF", "eV": {"r²SCAN+rVV10": 4.01, "HSE06-D3(BJ)": 3.67, "rev-vdW-DF2": 3.39, "RPBE": 2.02, "ωB97M-V": 3.98}, "agreement": "The 4 methods with dispersion agree on the sign, and span 0.62 eV, or 15% of r²SCAN+rVV10's value. RPBE, without dispersion, has the same sign as r²SCAN+rVV10."}], "states": {"about": "All of these are r²SCAN+rVV10's, unless a key names another method. An atom's number is its place in the cell, and a bonded neighbour is any atom within about 1.3 times the sum of the covalent radii. A slab's gap and edges are those of the whole thin slab at its k-points, surface states and underside included, so they aren't the material's own. Where a molecule has no bound empty level, its LUMO is a state of its box. The dipole is the whole cell's, and is positive where its positive end is on top. Numbers differ from state to state. Positions are those of the reacting atom, its ligands and their bonded neighbours, or of the atoms around a vacancy, with the vacuum along +z.", "each": [{"state": "the starting surface", "formula": "Y₃₆F₁₀₈", "bonded_neighbours_Å": {"Y27": "8 F at 2.22 to 2.46"}, "bonds_that_tie_it_to_the_surface_Å": {"Y27": [2.22, 2.22, 2.26, 2.27, 2.28, 2.32, 2.39, 2.46]}, "bader_charges_e": {"Y27": 2.43}, "gap_eV": {"r²SCAN+rVV10": 7.86, "HSE06-D3(BJ)": 9.2}, "band_edges_from_the_vacuum_eV": {"r²SCAN+rVV10": {"highest_filled": -9.48, "lowest_empty": -1.62}, "HSE06-D3(BJ)": {"highest_filled": -10.58, "lowest_empty": -1.39}}, "dipole_e_Å": 0.01, "positions_Å": "Y27 10.50 5.57 14.11; F57 12.57 6.51 14.15; F61 10.30 7.43 12.80; F67 8.23 6.51 14.16; F95 11.31 3.32 14.16; F101 11.38 5.33 11.98; F102 9.23 4.24 12.80; F124 10.25 7.39 15.37; F128 9.29 4.20 15.37"}, {"state": "the surface with 1 hfac on its Y atom and 1 F fewer", "formula": "Y₃₆C₅HO₂F₁₁₃", "other_starts_relaxed_by_dft_lie_higher_by_eV": [0.0, 0.1, 0.1], "bonded_neighbours_Å": {"Y27": "F123 2.25, F57 2.26, F127 2.30, F61 2.30, F101 2.36, F95 2.42, F67 2.48, O156 2.32, O144 2.44"}, "bonds_that_tie_it_to_the_surface_Å": {"Y27": [2.25, 2.26, 2.3, 2.3, 2.36, 2.42, 2.48]}, "ligands'_bonds_to_metal_atoms_Å": ["hfac: O144–Y27 2.44, O144–Y28 2.42, F148–Y28 2.61, O156–Y27 2.32"], "rise_from_its_starting_place_Å": 0.09, "bader_charges_e": {"Y27": 2.42, "O144": -1.27, "O156": -1.19, "sum over the ligands": -0.79}, "gap_eV": {"r²SCAN+rVV10": 3.54, "HSE06-D3(BJ)": 4.44}, "band_edges_from_the_vacuum_eV": {"r²SCAN+rVV10": {"highest_filled": -7.5, "lowest_empty": -3.95}, "HSE06-D3(BJ)": {"highest_filled": -8.02, "lowest_empty": -3.58}}, "dipole_e_Å": 0.17, "positions_Å": "Y27 10.57 5.61 14.20; Y28 9.00 2.31 14.11; F57 12.62 6.55 14.03; F61 10.31 7.43 12.81; F67 8.24 6.47 14.22; F95 11.29 3.30 14.23; F101 11.35 5.31 11.99; F123 10.23 7.50 15.37; F127 9.23 4.23 12.94; O144 9.25 4.16 15.65; C145 9.32 3.89 16.91; C146 8.16 3.03 17.38; F147 8.29 2.53 18.60; F148 8.03 1.98 16.51; F149 7.01 3.72 17.32; C150 10.28 4.27 17.81; C151 11.41 5.02 17.39; C152 12.52 5.24 18.45; F153 13.10 4.06 18.74; F154 12.00 5.72 19.59; F155 13.45 6.07 18.02; O156 11.61 5.49 16.28; H157 10.21 3.94 18.83"}, {"state": "Hhfac", "formula": "C₅H₂O₂F₆", "bonded_neighbours_Å": {"H1": "O14 1.01"}, "bader_charges_e": {"H1": 0.65, "O14": -1.16}}, {"state": "HF", "formula": "HF", "bonded_neighbours_Å": {"H1": "F2 0.92"}, "bader_charges_e": {"H1": 0.72, "F2": -0.72}}, {"state": "the surface without its Y atom and 3 F", "formula": "Y₃₅F₁₀₅", "other_starts_relaxed_by_dft_lie_higher_by_eV": [0.08, 0.15], "bonded_neighbours_Å": {"F100": "Y27 2.15, Y29 2.22", "F60": "Y11 2.14, Y12 2.28", "F99": "Y12 2.16, Y26 2.18", "F124": "Y11 2.20, Y30 2.24", "F93": "Y25 2.17, Y27 2.21", "Y27": "F100 2.15, F96 2.20, F93 2.21, F103 2.22, F107 2.28, F125 2.28, F102 2.41", "Y11": "F60 2.14, F124 2.20, F70 2.23, F121 2.24, F64 2.25, F66 2.28, F57 2.48", "F56": "Y8 2.17, Y34 2.24"}, "gap_eV": {"r²SCAN+rVV10": 7.24, "HSE06-D3(BJ)": 8.47}, "dipole_e_Å": 0.33, "positions_Å": "Y11 9.01 8.77 13.99; Y27 9.16 2.35 14.03; F56 13.67 7.05 15.16; F60 10.40 7.58 12.88; F93 11.24 2.96 14.44; F99 11.41 5.34 11.85; F100 9.31 4.11 12.81; F124 8.19 6.81 14.54"}, {"state": "YF₂(hfac)", "formula": "YC₅HO₂F₈", "bonded_neighbours_Å": {"Y1": "F3 1.99, F2 1.99, O4 2.24, O16 2.24"}, "bader_charges_e": {"Y1": 2.31, "F2": -0.77, "F3": -0.77, "O4": -1.24, "O16": -1.24}, "homo_lumo_gap_eV": {"r²SCAN+rVV10": 3.45, "HSE06-D3(BJ)": 4.29}, "positions_Å": "Y1 10.04 7.63 11.76; F2 9.07 6.05 12.46; F3 11.68 8.19 12.73; O4 10.26 7.65 9.53; C5 9.77 8.37 8.63; C6 10.24 7.99 7.21; F7 9.69 8.76 6.26; F8 9.91 6.72 6.95; F9 11.57 8.11 7.13; C10 8.89 9.44 8.78; C11 8.43 9.84 10.04; C12 7.45 11.02 10.14; F13 6.30 10.61 10.69; F14 7.17 11.56 8.94; F15 7.97 11.98 10.91; O16 8.72 9.33 11.15; H17 8.55 9.97 7.91"}, {"state": "YF₃", "formula": "YF₃", "bonded_neighbours_Å": {"Y1": "F2 1.99, F4 1.99, F3 1.99"}, "bader_charges_e": {"Y1": 2.32, "F4": -0.77}}]}, "run_times": ["r²SCAN+rVV10 relaxation in our DFT code, with the learned potential PET-MAD choosing the steps, 11 runs (140 to 157 atoms): 48 to 224 s each on 16 vCPUs (AMD EPYC, Intel Xeon).", "r²SCAN+rVV10 single point in our DFT code, with a search for lower electronic states, 11 runs (140 to 157 atoms): 97 to 381 s each on 16 vCPUs (AMD EPYC).", "search for low forms with the learned potential PET-MAD and D3(BJ), 5 runs (140 to 157 atoms): 2,504 to 5,103 s each on 16 vCPUs (AMD EPYC).", "search for low forms with the learned potential PET-MAD and D3(BJ) (144 atoms): 2,673 s on 32 vCPUs (AMD EPYC).", "rev-vdW-DF2 single point in our DFT code, with a search for lower electronic states, 4 runs (140 to 157 atoms): 47 to 77 s each on 16 vCPUs (AMD EPYC).", "RPBE single point in our DFT code, with a search for lower electronic states, 4 runs (140 to 157 atoms): 35 to 83 s each on 16 vCPUs (AMD EPYC).", "HSE06-D3(BJ) single point in our DFT code, with a search for lower electronic states, 3 runs (140 to 157 atoms): 19 to 22 s each on one H200.", "ωB97M-V single point in our DFT code, with a search for lower electronic states, 3 runs (140 to 157 atoms): 54 to 90 s each on one H200.", "search for a molecule's low forms with the learned potential OrbMol-v2, 4 runs (2 to 17 atoms): 13 to 97 s each on 8 vCPUs (AMD EPYC, Intel Xeon).", "r²SCAN+rVV10 relaxation of a molecule in our DFT code, with the learned potential OrbMol-v2 choosing the steps, 4 runs (2 to 17 atoms): 12 to 49 s each on 16 vCPUs (AMD EPYC).", "r²SCAN+rVV10 single point of a molecule in our DFT code, with a search for lower electronic states, 2 runs (15 to 17 atoms): 29 to 78 s each on 16 vCPUs (AMD EPYC, Intel Xeon).", "rev-vdW-DF2 single point of a molecule in our DFT code, with a search for lower electronic states, 2 runs (15 to 17 atoms): 20 to 27 s each on 16 vCPUs (AMD EPYC).", "RPBE single point of a molecule in our DFT code, with a search for lower electronic states, 2 runs (15 to 17 atoms): 13 to 23 s each on 16 vCPUs (AMD EPYC).", "HSE06-D3(BJ) single point of a molecule in our DFT code, with a search for lower electronic states, 2 runs (15 to 17 atoms): 10 to 19 s each on one H200.", "ωB97M-V single point of a molecule in our DFT code, with a search for lower electronic states, 2 runs (15 to 17 atoms): 20 to 22 s each on one H200.", "r²SCAN+rVV10 single point of a molecule in our DFT code, with a search for lower electronic states, 2 runs (2 to 4 atoms): 32 to 41 s each on 8 vCPUs (AMD EPYC).", "rev-vdW-DF2 single point of a molecule in our DFT code, with a search for lower electronic states, 2 runs (2 to 4 atoms): 18 to 20 s each on 8 vCPUs (AMD EPYC).", "RPBE single point of a molecule in our DFT code, with a search for lower electronic states, 2 runs (2 to 4 atoms): 9 to 12 s each on 8 vCPUs (AMD EPYC).", "HSE06-D3(BJ) single point of a molecule in our DFT code, with a search for lower electronic states, 2 runs (2 to 4 atoms): 19 to 25 s each on 8 vCPUs (AMD EPYC).", "ωB97M-V single point of a molecule in our DFT code, with a search for lower electronic states, 2 runs (2 to 4 atoms): 66 to 103 s each on 8 vCPUs (AMD EPYC).", "HSE06-D3(BJ) single point in our DFT code, with a search for lower electronic states (140 atoms): 21 s on one H100.", "ωB97M-V single point in our DFT code, with a search for lower electronic states (140 atoms): 56 s on one H100.", "r²SCAN+rVV10 single point of the bulk crystal in our DFT code, with a search for lower electronic states (16 atoms): 11 s on 16 vCPUs (AMD EPYC).", "rev-vdW-DF2 single point of the bulk crystal in our DFT code, with a search for lower electronic states (16 atoms): 7 s on 16 vCPUs (AMD EPYC).", "RPBE single point of the bulk crystal in our DFT code, with a search for lower electronic states (16 atoms): 6 s on 16 vCPUs (AMD EPYC).", "HSE06-D3(BJ) single point of the bulk crystal in our DFT code, with a search for lower electronic states (16 atoms): 19 s on one H100.", "ωB97M-V single point of the bulk crystal in our DFT code, with a search for lower electronic states (16 atoms): 21 s on one H100."]}